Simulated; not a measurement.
{"formula": "Rb2PtI4Cl2", "space_group": "C2/m", "property": "electric field gradients and quadrupole couplings", "method": {"name": "r²SCAN+rVV10", "program": "dft", "known_error": "In our tests on 74 crystals, 83 quadrupole couplings of various elements lay typically 10% from the measured ones, and within 25% four times in five, though small ones can be far off."}, "notes": ["The gradients are for atoms at rest. Vzz is the tensor's principal value of largest size. A coupling is the size of eQVzz/h, for the isotope's tabulated quadrupole moment Q (Stone, IAEA, INDC(NDS)-0833, 2021).", "Spin–orbit coupling is left out, which can move the gradients at and beside Pt and I. In our tests it moved some heavy elements' by next to nothing, and Bi's in Bi₂Se₃ by over half."], "caution": "The crystal's structure or ground state is in some doubt; see the notes after the results.", "structure": {"cell": {"a": 12.962, "b": 7.754, "c": 7.928, "beta": 128.07}, "sites": [["Rb", "4i", 0.2481, 0, 0.7875], ["Pt", "2a", 0, 0, 0], ["I", "8j", 0.0266, 0.2435, 0.2656], ["Cl", "4i", 0.2278, 0, 0.1881]], "relaxed_in": "r²SCAN+rVV10", "starting_structure": "a calculated one from the Alexandria database"}, "values": {"sites": {"Rb": {"Vzz_1e21_V_per_m2": -1.32, "asymmetry": 0.51, "isotope": "87Rb", "quadrupole_coupling_size_MHz": 4.28, "highest_NQR_line_MHz": 2.23}, "Pt": {"Vzz_1e21_V_per_m2": null}, "I": {"Vzz_1e21_V_per_m2": 81.1, "asymmetry": 0.03, "isotope": "127I", "quadrupole_coupling_size_MHz": 1349, "highest_NQR_line_MHz": 405}, "Cl": {"Vzz_1e21_V_per_m2": 26.7, "asymmetry": 0.01, "Vzz_axis": "towards a neighbouring Pt", "isotope": "35Cl", "quadrupole_coupling_size_MHz": 52.7, "highest_NQR_line_MHz": 26.4}}}, "ground_state": {"method": "r²SCAN+rVV10", "program": "dft", "energy_above_hull_meV_per_atom": 17, "magnetic_order": "none"}, "notes_on_the_results": {"notes": ["In 10²¹ V/m², Vzz comes out as +0.88 (asymmetry 0.56) at Pt. That isn't given as a value, since it's what is left of large parts that cancel, on which our codes have disagreed.", "By Löwdin's projections, Cl's p orbital along the axis of Vzz holds 1.54 electrons, and the two across it 1.97 each on average. These counts move charge from anions to cations, so they compare only between sites with like neighbours, and to about 0.03 electron. In our tests such counts followed large changes of a gradient, but not always those of about 10%.", "The remaining notes are on the crystal's structure and ground state.", "In our tests on compounds of Rh, Ir, Pd, Pt or Au with oxygen or a halogen, so narrow a gap in r²SCAN+rVV10 was typically 45 to 65% narrower than HSE06's, which may itself be too wide."]}, "run_times": {"this_property": ["r²SCAN+rVV10 single point with electric field gradients (9 atoms, 5×5×5 k-mesh): 35 s on 4 vCPUs (Intel Xeon).", "r²SCAN+rVV10 single point (9 atoms, 5×5×5 k-mesh): 35 s on 4 vCPUs (Intel Xeon).", "Together these used 4.7 vCPU-minutes."]}}